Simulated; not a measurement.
{"formula": "FePd6Pt3", "space_group": "P2_1/m", "property": "plasma frequency and Fermi velocity", "method": {"name": "r²SCAN", "program": "The DFT code and BoltzTraP2 26.3.1", "known_error": "In our tests on 28 metals, its plasma frequencies missed the measured ones by 13% in the median and were mostly too high, most of all in the magnets Fe and FeSn, at 1.7 and 2.6 times the measured."}, "notes": ["The sums over the Fermi surface are at 300 K, without spin–orbit coupling. The plasma frequency is Drude's, unscreened. All electrons are taken to have one mean free path λ, which isn't calculated. Correlations that make electrons heavier are left out.", "These are the figures of the magnetic order that is given, and can change much with that order.", "The remaining notes are on the crystal's structure and ground state.", "r²SCAN puts the magnetic metals Cr, Fe and Co too low in energy beside many of their compounds, so one that has been made can seem unstable, most of all where that element is among its competing phases.", "r²SCAN can give a metal moments that are too large, or that the real one lacks, and can choose the wrong order."], "caution": "Some of these results are doubtful; see the notes after them.", "structure": {"cell": {"a": 8.68, "b": 3.912, "c": 8.726, "beta": 90.57}, "sites": [["Fe", "2e", 0.0556, 0.25, 0.3893], ["Pd", "2e", 0.1353, 0.25, 0.6846], ["Pd", "2e", 0.3435, 0.25, 0.3021], ["Pd", "2e", 0.5523, 0.25, 0.9007], ["Pd", "2e", 0.768, 0.25, 0.5032], ["Pd", "2e", 0.8501, 0.25, 0.8003], ["Pd", "2e", 0.9522, 0.25, 0.1051], ["Pt", "2e", 0.2497, 0.25, 0.9926], ["Pt", "2e", 0.4497, 0.25, 0.5995], ["Pt", "2e", 0.6521, 0.25, 0.2052]], "relaxed_in": "r²SCAN", "starting_structure": "a calculated one from the Alexandria database"}, "values": {"plasma_frequency_eV": 3.94, "rms_fermi_velocity_1e5_m_per_s": 2.9, "resistivity_times_mean_free_path_1e-16_ohm_m2": 12.2, "lowest_plasma_frequency_eV": 3.75, "highest_plasma_frequency_eV": 4.21, "resistivity_times_mean_free_path_along_best_axis_1e-16_ohm_m2": 10.7, "resistivity_times_mean_free_path_along_worst_axis_1e-16_ohm_m2": 13.8, "spin_polarisation_of_current_percent": 45}, "ground_state": {"method": "r²SCAN", "program": "dft", "energy_above_hull_meV_per_atom": 39, "magnetic_order": "ferromagnetic"}, "notes_on_the_results": {"notes": ["The plasma frequency is 4.21 eV along b, 3.86 at 10° from c and 3.75 at 10° from the normal to the bc plane, with a root mean square of 3.94.", "The resistivity times λ is 10.7 × 10⁻¹⁶ Ω m² along b, 12.6 at 14° from c and 13.8 at 14° from the normal to the bc plane, with a harmonic mean of 12.2.", "The mean plasma frequency is 3.36 eV for the majority spin and 2.06 eV for the minority spin, which add in squares. In these sums the two spins have 0.35 and 0.70 states per eV and atom, with root-mean-square velocities of 4.30 and 1.85 × 10⁵ m/s. With one relaxation time, the current's spin polarisation is 45%, in favour of the majority spin.", "These figures aren't quite converged: between the two densest k-meshes that were used, the lowest, the middle and the highest plasma frequency differ by 0.13, 0.13 and 0.18 eV, and their root mean square by 4%.", "A check of the slopes at some points suggests that the interpolation makes the plasma frequency about 4% too low."]}, "run_times": {"this_property": ["r²SCAN single point with band energies, 94 runs (20 atoms, 288 k-points, spin-polarised): from 74 s (bands at 80 k-points) to 5.6 min (bands at 202 k-points) on 16 vCPUs, summing to 4.7 h.", "BoltzTraP2, band interpolation and Boltzmann transport, 4 runs (20 atoms): from 8 s (31 bands, 80 irreducible k-points) to 39 s (34 bands, 1,388 irreducible k-points) on 4 vCPUs, summing to 72 s.", "BoltzTraP2, band interpolation and Boltzmann transport, 2 runs (20 atoms, 34 bands): 87 s (3,842 irreducible k-points) and 6.2 min (10,848 irreducible k-points) on 32 vCPUs (AMD EPYC).", "Together these used 79 vCPU-hours."]}}